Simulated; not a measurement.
{"formula": "K2AgVS4", "space_group": "Fddd", "property": "each d shell's own U and V, and the gap and moments with them", "method": {"name": "linear response for U and V in r²SCAN, starting from the crystal as relaxed in r²SCAN+rVV10", "program": "dft", "settings": {"element": "V"}, "run_in": "r²SCAN+U+V", "as_run": ["The DFT code calculated U and V by linear response in r²SCAN, without spin and with no atom moved, and repeated that until they were self-consistent."], "by_quantity": ["band gap: r²SCAN with its own U and V"], "in_general": "U, the repulsion within a d shell, and V, that with the ligands' p shells, come from their occupations' response to shifted levels, self-consistently in r²SCAN, on the ground state's structure and magnetic order. A U belongs to its functional and orbitals, here the 2+ ions'. Gaps missed measured ones by 0.4 eV on average in chlorides, bromides and chalcogenides, and 1 in oxides. MnF₂'s is over 3 eV too narrow. The DFT code calculates the states, their responses and each U and V. Our own scripts take means, gaps and orbitals' shares from its outputs, and the middle of any V that it gives only as a range.", "caveats": ["U and V are calculated, but the orbitals on which they act were chosen here partly for giving gaps nearer to some measured ones, perhaps including this crystal's."]}, "notes": ["The DFT code calculated U and V by linear response in r²SCAN, without spin and with no atom moved, and repeated that until they were self-consistent.", "The d shell is full on Ag, which gets no U, since a full shell barely responds."], "values": {"mean_U_by_linear_response_in_r²SCAN_in_eV": 5.28, "mean_V_to_the_ligands_by_linear_response_in_r²SCAN_in_eV": 0.44, "band_gap_by_r²SCAN+U+V_in_eV": 1.92, "band_gap_by_r²SCAN+U_with_its_own_U_and_no_V_in_eV": 1.7, "largest_moment_of_an_atom_by_r²SCAN+U+V_in_μB": 0}, "structure": {"origin_choice": 2, "cell": {"a": 5.765, "b": 12.811, "c": 21.943}, "sites": [["K", "16g", 0.125, 0.125, 0.443], ["Ag", "8a", 0.125, 0.125, 0.125], ["V", "8b", 0.125, 0.125, 0.625], ["S", "32h", 0.0787, 0.2733, 0.9332]], "relaxed_in": "r²SCAN+rVV10", "starting_structure": "a measured one from the Crystallography Open Database"}, "notes_on_the_results": {"notes": ["U: V 5.28 eV. V: V–S 0.44 eV at 2.17 Å.", "Raising the d levels of one V atom drives electrons out of its shell at 0.743 per eV with the potential held, and at 0.148 once the other electrons have responded. U is roughly the difference of those two rates' reciprocals.", "Occupations of the natural d orbitals, out of 1: V, 3.41 electrons, 0.46, 0.43 × 2, 0.20 × 2 of each spin.", "Band gap: U and V give 1.92 eV, the same U alone gives 1.70 eV, and plain r²SCAN gives 1.54 eV.", "Within 0.3 eV of the k-mesh's band edges, the valence band is 79% S p and 17% Ag d, and the conduction band 55% V d and 32% S p. Here d is counted on the 2+ ions' orbitals."]}, "run_times": {"this_calculation": ["r²SCAN+U+V self-consistent Hubbard parameters by DFPT with ground states and bands (16 atoms, 5 k-points, 5-point q-mesh): 2.2 min on 16 vCPUs (AMD EPYC)."]}}